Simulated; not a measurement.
{"material": "amorphous Ta₀.₆Mg₀.₄O₁.₉ on 4H-SiC", "family": "amorphous insulators on GaN and silicon carbide", "design": {"channel": "4H-SiC", "host": "Ta", "guest": "Mg", "share": 0.4, "nitrogen": 0}, "what": "band alignment of amorphous Ta₀.₆Mg₀.₄O₁.₉ on 4H-SiC(0001)", "method": "The line-up is the mean of 10 stacks in r²SCAN, and the insulator's edges are the median of 6 vibrating cells in dielectric-dependent PBE0. All were quenched with the learned potential PET-MAD. The channel's edges are HSE06's, with spin–orbit coupling. The code is our DFT code, but for the channel's lattice and spin–orbit shift and the permittivity, which are VASP's. The interfaces are abrupt, with no interlayer. A stack has a gap if r²SCAN gives it over 0.3 eV at its one k-point. The others are averaged in, and the barriers are unsound if they are the majority. The optical permittivity is from r²SCAN in VASP.", "check_against_measurements": {"summary": "Barriers for holes were compared with 18 photoemission values from three groups, mostly of simple oxides on GaN. A change of insulator within one group's values was 0.63 eV off, against 1.03 eV for predicting no change, but among the metal oxides alone it was hardly better than predicting no change. Barriers for electrons failed the same check (1.6 eV off, no better than no change), and oxynitrides, the interface's own dipole and the other properties are unchecked.", "properties": {"barrier for holes": {"bar": "missed, with an error in a change of 0.63 eV, where 0.5 was allowed and predicting no change gives 1.03", "least_change_taken_as_resolved": "0.65 eV"}}, "failed": {"barrier for electrons": "an error in a change of 1.63 eV, against a bar of 0.50 and 1.60 for predicting no change"}}, "known_limit": "Against 12 measured cases on GaN and SiC, ten of this method's conduction edges were within about 0.8 eV, as often high as low. MgO's was about 3 eV too low, and that of an oxide of Al and Ti 1.5 eV too high. So a change in the barrier for electrons between insulators was no better than predicting none.", "caveats": ["By our own rule, a cell is partly crystallised if its cations' strongest Bragg peak is over half a perfect crystal's. Glassy ones have 0.15 to 0.4 of it, and some lie between.", "The hybrid's gaps of these glasses can miss those of real films by about 2 eV either way. Silica's is 9.9 eV against a measured 8.9 (Afanas'ev and Stesmans, 2000), and MgO's barriers on GaN are 2.3 eV for holes and 0.1 for electrons, against a measured 1.2 and 2.8 (Supardan and colleagues, 2019)."], "percent_of_stacks_with_a_gap": 100.0, "channel_gap_ev": 3.137, "values": {"electron_barrier_ev": 0.563, "hole_barrier_ev": 2.575, "insulator_gap_ev": 6.275, "density_g_cm3": 6.147, "optical_permittivity": 3.558}, "standard_errors_of_sampling": {"electron_barrier_ev": 0.171, "hole_barrier_ev": 0.101, "insulator_gap_ev": 0.168, "density_g_cm3": 0.108, "optical_permittivity": 0.055}, "partly_crystallised_but_counted_with_the_rest": {"stacks": "0 of 10", "cells_of_the_glass": "0 of 6"}, "definitions": "The barrier for holes is the channel's valence edge less the insulator's, and that for electrons is the insulator's conduction edge less the channel's. By our own rule, the glass's valence edge passes over one filled level for every 20 anions, which in oxides usually puts it 0.2 to 0.7 eV under the highest, and with nitrogen can put it further. Its conduction edge passes over up to as many empty levels that are spread over fewer than ten atoms.", "run_times": ["r²SCAN and HSE06 on the channel's crystal in our DFT code (8 atoms): 8 s on 16 vCPUs (Intel Xeon).", "melt, quench and vibrations of the glass with PET-MAD, 6 runs (107 atoms): 2,184 to 2,443 s each on 4 vCPUs (AMD EPYC).", "r²SCAN relaxation of the glass in our DFT code, 6 runs (107 atoms): 145 to 549 s each on 16 vCPUs (AMD EPYC, Intel Xeon).", "levels of the glass in our DFT code, once with HSE06 and twice with dielectric-dependent PBE0, 6 runs (107 atoms): 219 to 254 s each on 16 vCPUs (AMD EPYC).", "melt and quench of the insulator on the channel with PET-MAD, 10 runs (276 atoms): 1,076 to 2,020 s each on 16 vCPUs (AMD EPYC).", "r²SCAN relaxation of the stack in our DFT code, 10 runs (372 atoms): 236 to 366 s each on 16 vCPUs (AMD EPYC, Intel Xeon)."]}